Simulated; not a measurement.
{"formula": "Rb7DyFe6O2(PO4)8", "space_group": "P-1", "property": "band gap", "method": {"name": "HSE06, without phonons or spin–orbit coupling", "program": "our DFT code", "known_error": "In our tests on 44 magnetic insulators of 3d metals, HSE06 missed the measured gap, mostly an edge of absorption, by 0.7 eV on average, and was usually too wide."}, "notes": ["The least direct gap is taken within one spin.", "Real 4f levels can lie within the gap, and absorb light below it.", "Excitations within a partly filled d shell can absorb light far below this gap.", "Coordinates of k are in the reciprocal axes of the conventional cell.", "The remaining notes are on the crystal's structure and ground state.", "Dy is calculated as trivalent, with its 4f electrons held in the core, so their moment and levels are left out. Its PAW file is pslibrary's, regenerated with an added f projector that was set by agreement with VASP.", "r²SCAN+U can choose the wrong magnetic order, or give one to a crystal that really has none."], "caution": "The crystal's structure or ground state is in some doubt; see the notes after the results.", "values": {"band_gap_eV": 3.72, "gap_type": "between opposite spins", "valence_top_at": "zone-boundary point k = (0, 0.5, 0)", "conduction_bottom_at": "zone-boundary point k = (0.5, −0.5, 0)", "least_direct_gap_eV": 3.77, "least_direct_gap_at": "zone-boundary point k = (0.5, −0.5, 0)", "sizes_of_the_largest_moments_within_atomic_spheres_μB": {"Fe": 4.03, "O": 0.1}}, "structure": {"cell": {"a": 9.269, "b": 9.917, "c": 10.02, "alpha": 91.77, "beta": 94.52, "gamma": 115.92}, "sites": [["Rb", "1a", 0, 0, 0], ["Rb", "2i", 0.1288, 0.9765, 0.3771], ["Rb", "2i", 0.1817, 0.44, 0.9041], ["Rb", "2i", 0.4234, 0.7894, 0.6566], ["Dy", "1g", 0, 0.5, 0.5], ["Fe", "2i", 0.3368, 0.0939, 0.7522], ["Fe", "2i", 0.344, 0.8923, 0.031], ["Fe", "2i", 0.3439, 0.4218, 0.278], ["P", "2i", 0.0595, 0.758, 0.7739], ["P", "2i", 0.2896, 0.3357, 0.5743], ["P", "2i", 0.3001, 0.7286, 0.3033], ["P", "2i", 0.4065, 0.2291, 0.0376], ["O", "2i", 0.0772, 0.6261, 0.706], ["O", "2i", 0.1154, 0.2638, 0.233], ["O", "2i", 0.1253, 0.7836, 0.9237], ["O", "2i", 0.1542, 0.9016, 0.699], ["O", "2i", 0.1612, 0.3931, 0.5521], ["O", "2i", 0.2005, 0.7032, 0.423], ["O", "2i", 0.2143, 0.1766, 0.6256], ["O", "2i", 0.2369, 0.8006, 0.1947], ["O", "2i", 0.2849, 0.578, 0.243], ["O", "2i", 0.313, 0.2138, 0.8978], ["O", "2i", 0.3193, 0.0829, 0.1078], ["O", "2i", 0.3536, 0.321, 0.4385], ["O", "2i", 0.3999, 0.3618, 0.1151], ["O", "2i", 0.415, 0.7329, 0.97], ["O", "2i", 0.4243, 0.4434, 0.6773], ["O", "2i", 0.4337, 0.0082, 0.8759], ["O", "2i", 0.4789, 0.8344, 0.3547]], "relaxed_in": "r²SCAN+U (U = 2.5 eV on Fe)", "starting_structure": "a calculated one from the Materials Project"}, "ground_state": {"method": "r²SCAN+U", "program": "our DFT code", "energy_above_hull_meV_per_atom": 0, "band_gap_eV": 2.61, "magnetic_order_without_4f_moments": "ferrimagnetic", "kind_of_order_is_decided_in_this_method": false}, "notes_on_the_results": {"notes": ["The valence top is in the majority spin, and the conduction bottom in the other.", "The remaining notes are on the crystal's structure and ground state.", "The magnetic order is undecided, since the lowest states are too close to rank with confidence."]}, "run_times": {"this_property": ["Our DFT code, HSE06 single point with band energies (56 atoms, 8 k-points, bands at 4 k-points, spin-polarised): 18 min on 32 vCPUs (AMD EPYC)."]}}